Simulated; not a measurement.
{"formula": "GaTi2Te4", "space_group": "C2/m", "property": "relaxed structure and formation energy", "method": {"name": "r²SCAN+rVV10", "program": "dft"}, "notes": ["A learned potential took the relaxation's first steps, and DFT finished it. No distortion of lower symmetry was looked for, except any that an order of spins or orbitals brings, so the crystal may be unstable against one.", "The values with spin–orbit coupling rest on a further run, with no atom moved and the spins started along c. All the others leave it out.", "The hull is built from a list of measured and predicted phases of these elements, in the same method. Most of those were relaxed by a learned potential and then loosely by DFT, which in a few left the potential's cell as it was.", "In our tests the cohesive energies of 22 transition metals missed by 0.4 eV per atom on average, and a compound carries its elements' errors in proportion.", "The states at the Fermi level are averaged over about 0.1 eV.", "A label such as Te1 counts that element's sites, in the structure's order.", "Our list of phases has no other structure of this formula, so none was compared.", "r²SCAN+rVV10 can give a metal moments that are too large, or that the real one lacks, and can choose the wrong order."], "caution": "Some of these results are doubtful; see the notes after them.", "structure": {"cell": {"a": 15.38, "b": 3.856, "c": 6.814, "beta": 110.98}, "sites": [["Ga", "2a", 0, 0, 0], ["Ti", "4i", 0.2599, 0, 0.3006], ["Te", "4i", 0.1204, 0, 0.4685], ["Te", "4i", 0.3494, 0, -0.0018]], "relaxed_in": "r²SCAN+rVV10", "before_relaxation": {"source": "a calculated one from the Alexandria database", "space_group": "C2/m", "cell": {"a": 17.236, "b": 3.82, "c": 6.613, "beta": 111.93}, "sites": [["Ga", "2a", 0, 0, 0], ["Ti", "4i", 0.2512, 0, 0.262], ["Te", "4i", 0.1399, 0, 0.4772], ["Te", "4i", 0.3546, 0, 0.019]]}}, "values": {"formation_energy_eV_per_atom": -0.64, "energy_above_hull_meV_per_atom": 104, "cohesive_energy_eV_per_atom": 3.91, "band_gap_eV": 0.0, "states_at_fermi_level_per_eV_per_atom": 0.52, "unenhanced_sommerfeld_coefficient_mJ_per_K2_per_mol_of_atoms": 1.22, "density_g_per_cm3": 5.95, "volume_Å3_per_atom": 26.95, "magnetic_order": "antiferromagnetic", "kind_of_order_is_decided_in_this_method": false, "net_moment_μB_per_formula_unit": 0.0, "formation_energy_with_spin_orbit_eV_per_atom": -0.635, "band_gap_with_spin_orbit_eV": 0.0, "states_at_fermi_level_with_spin_orbit_per_eV_per_atom": 0.51, "dimensions_of_bonding": 3, "is_polar": false, "nearest_neighbours_Å": {"Ti–Te": 2.74, "Ga–Te": 3.01}, "neighbours": {"Ga": "6 Te (4 at 3.01 and 2 at 3.06 Å) [GaTe₆ octahedron, angles 80 to 100°]", "Ti": "6 Te at 2.74 to 2.87 Å and 2 Ti at 3.43 Å [TiTe₆ octahedron, angles 78 to 103°]", "Te1": "3 Ti (2 at 2.74 and 1 at 2.77 Å) and 1 Ga at 3.06 Å", "Te2": "3 Ti (1 at 2.86 and 2 at 2.87 Å) and 2 Ga at 3.01 Å"}, "shortest_distances_of_other_pairs_Å": {"Ga–Ti": 3.78, "Ga–Ga": 3.86}, "lowest_mixture_of_other_formulas": [{"formula": "Ti5Te8", "space_group": "C2/m", "share_of_atoms": 0.727, "formation_energy_eV_per_atom": -0.867, "structure_is_from": "the Materials Project"}, {"formula": "GaTe", "space_group": "C2/m", "share_of_atoms": 0.248, "formation_energy_eV_per_atom": -0.416, "structure_is_from": "the Materials Project"}, {"formula": "TiGa3", "space_group": "I4/mmm", "share_of_atoms": 0.025, "formation_energy_eV_per_atom": -0.421, "structure_is_from": "the Materials Project"}], "energy_above_that_mixture_meV_per_atom": 104}, "notes_on_the_results": {"notes": ["Through its 6 Te, Ga shares faces with 2 Ti, edges with 2 Ga, and corners with 12 Ti. Through its 6 Te, Ti shares a face with 1 Ga, edges with 6 Ti, and corners with 6 Ga.", "The formation energy is relative to α-Ga, ω-Ti (lower in r²SCAN+rVV10 than its usual form) and trigonal Te.", "The magnetic order is undecided, since the lowest states are too close to rank with confidence."], "on_the_method": {"known_error": "On compounds with a large volume per atom in our tests, it missed measured formation enthalpies by 0.06 eV per atom and volumes by 1.7% on average. Its competing phases and elements may have used any of our builds. Put on one zero, their energies agreed within 0.13 meV per atom in nine of ten, but about one magnetic run in fifty ended in another state."}}, "run_times": {"relaxation_and_ground_state": ["The learned potential PET-MAD, first guess at the structure, which DFT may not use (7 atoms): 10 s on 4 vCPUs (Intel Xeon).", "r²SCAN+rVV10 single point, 2 runs (7 atoms): 11 s (200 k-points, light settings) and 16 s (48 k-points, spin-polarised) on 4 vCPUs (AMD EPYC).", "r²SCAN+rVV10 single point, 29 runs (spin-polarised): from 6 s (14 atoms, 100 k-points, light settings) to 87 s (28 atoms, 160 k-points) on 16 vCPUs, summing to 7.3 min.", "r²SCAN+rVV10 relaxation, 3 runs (spin-polarised): from 16 s (7 atoms, 200 k-points, 2 steps) to 2.4 min (28 atoms, 60 k-points, 8 steps) on 16 vCPUs (AMD EPYC), summing to 3.4 min.", "r²SCAN+rVV10 single point with band energies (14 atoms, 320 k-points, bands at 192 k-points, spin-polarised): 54 s on 16 vCPUs (AMD EPYC).", "r²SCAN+rVV10 single point with density of states (14 atoms, 70 k-points, 560-point k-mesh for the density of states, spin-polarised): 29 s on 16 vCPUs (AMD EPYC).", "r²SCAN+rVV10+SOC single point with density of states (14 atoms, 70 k-points, 560-point k-mesh for the density of states): 1.8 min on 16 vCPUs (AMD EPYC).", "Together these used 3.8 vCPU-hours."]}}